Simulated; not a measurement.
{"what": "The passage of one Se atom through monolayer h-BN with a four-atom hole (one N and its three neighbours) whose 6 rim atoms are replaced by O.", "series": ["Non-metal atoms through monolayer h-BN with a four-atom hole (one N and its three neighbours) whose 6 rim atoms are replaced by O (the atom changes)", "Se atoms through openings in monolayer h-BN (the opening changes)"], "method": "Plane-wave PAW DFT in VASP 6.6.1, with Gaussian smearing of 0.01 eV, and a correction of the energy for the cell's dipole. Structures, and every value that names no other method, are from r²SCAN+rVV10 on Γ alone, at its own lattice constant. Structures, paths and vibrations are on quicker settings (450 eV, coarser grids and softer datasets), and the values under energies are single points at 500 eV. At each minimum and top the next lower total moment was tried too. So was the next higher, if the free guest and the empty sheet have that much, if moments were opposed, or if the gap for turning a spin was under 1.2 eV. Where a low-lying state had two or more unpaired electrons on separate atoms, one start with those opposed was tried as well. The values of HSE06+D3(BJ), rev-vdW-DF2, RPBE+D3(0) are single points at those structures, from r²SCAN+rVV10's lowest spin state and any of another total within 0.4 eV, and not their own minima or saddles. D3 is added by the library dftd3, with no three-body term. The periodic cell is neutral, with one guest, and the sheet free-standing, with no substrate or field. Spin is collinear, with no spin–orbit coupling. Energies are static, with no zero-point or thermal terms, except where they say so.", "search": "The learned potential PET-MAD-S 1.6 proposed the structures: it dropped the atom on up to ten spots of each face (or of one, where they're alike) and put it at 16 random places in the sheet, all within 3.1 Å of the defect's middle, and relaxed 1 way through, of which 1 had its minima relaxed in DFT. The minima and tops given here were then relaxed in r²SCAN+rVV10, with every atom free and the cell fixed, by our own optimiser. A hop's images were roughly relaxed across it, each with a spring to its proposed place, and its saddle was then converged with no spring. A saddle's order was tested only in the guest's own vibrations. The atom was also dropped into the widest channel in r²SCAN+rVV10 itself, and straight over the potential's best landing if that lay within the sheet and no other drop had reached it. The potential disfavours an unbonded atom, so DFT also tried it in the widest straight channel, which promised no lower way. The path is the lowest over all those hops, which may be joined through copies by symmetry. Hops that looked far lower than the highest weren't climbed. No path was tried on which the atom stays behind in place of one of the sheet's, or carries one away, so a lower route may exist.", "lab_check": "This kind missed its only measured barrier: r²SCAN+rVV10 gives 4.2 eV for H through flat graphene, four times the 1.0 eV that one lab infers for it (Sun et al., arXiv:1912.09220), perhaps of another process. H's binding to graphene is within 3% of a value inferred from its lifetime on graphite, and Si's bond in graphene's vacancy within 4% of its imaged length. Six of seven observed sites or moments are right. The exception is H on h-BN, which is seen on B in a thin film, and here rests unbonded. Nothing is checked for the chalcogenides, or for a barrier at a defect.", "known_errors": "The search can miss a lower path or minimum. Two random cases that were searched again, harder and from another seed, gave the same within 1 meV, which is too few to say how often. The cell's size is still untested for atoms. The other functionals are at the main one's lattice constant, so part of their spread is strain. In graphene and h-BN, RPBE gains about 0.8 eV for each Å by which the sheet's bonds lengthen in all, which can be most of a low barrier, and rev-vdW-DF2 a third of that. ", "definitions": "A minimum counts if the guest has pulled none of the sheet's atoms from its place and lies within 3.9 Å of the defect's axis, or else only where no other was found. A landing is the lowest such one that an atom dropped from that side relaxed into, which can lie within the sheet, or any lower one on the paths at over 0.5 Å from the middle on that side, if the way from there has the same top. A barrier is the path's top over that landing, so it leaves out the energy to get away again afterwards. The binding energy is the free atom's and the empty sheet's, less that of the deepest minimum that counts, which needn't lie on the path. A height is over the sheet's middle plane, as that lies about the atom. ", "empty_sheet": {"cell": "B33O6N29", "lattice_constant_A": 2.498, "faces_are_alike": true, "widest_straight_channel_radius_to_the_nuclei_A": 2.55, "buckling_A": 0.01, "cell_moment_muB": 0, "gap_between_the_cells_levels_at_Γ_eV": {"r²SCAN+rVV10": 5.37, "HSE06+D3(BJ)": 5.85}, "about": "It was relaxed from the lowest form that an earlier search, in our DFT code, had found from starts near the plain cut. One whose atoms have hopped to other sites could be lower.", "largest_move_as_the_opening_relaxed_A": 0.1}, "free_atom_moment_muB": {"r²SCAN+rVV10": 2.0, "HSE06+D3(BJ)": 2.0, "rev-vdW-DF2": 2.0, "RPBE+D3(0)": 2.0}, "outcome": "In r²SCAN+rVV10 the top lies 1.1 eV over the free atom, so a landed atom leaves the sheet more easily than it passes, unless leaving has as high a barrier, which wasn't calculated.", "energies": {"barrier_from_above_eV": {"r²SCAN+rVV10": 1.32, "HSE06+D3(BJ)": 1.41, "rev-vdW-DF2": 1.3, "RPBE+D3(0)": 1.71}, "binding_energy_eV": {"r²SCAN+rVV10": 0.26, "HSE06+D3(BJ)": 0.25, "rev-vdW-DF2": 0.27, "RPBE+D3(0)": 0.22}, "top_over_the_free_atom_eV": {"r²SCAN+rVV10": 1.06, "HSE06+D3(BJ)": 1.16, "rev-vdW-DF2": 1.03, "RPBE+D3(0)": 1.48}, "deepest_minimum_over_an_adatom_on_the_perfect_sheet_eV": {"r²SCAN+rVV10": 0.18, "HSE06+D3(BJ)": 0.23, "rev-vdW-DF2": 0.4, "RPBE+D3(0)": 0.18}, "top_over_an_adatom_on_the_perfect_sheet_eV": {"r²SCAN+rVV10": 1.5, "HSE06+D3(BJ)": 1.64, "rev-vdW-DF2": 1.7, "RPBE+D3(0)": 1.89}}, "agreement": {"barrier_from_above": "The 4 functionals span 0.41 eV (31% of r²SCAN+rVV10's value), and agree on the sign.", "binding_energy": "The 4 functionals span 0.050 eV (19% of r²SCAN+rVV10's value), and agree on the sign.", "top_over_the_free_atom": "The 4 functionals span 0.45 eV (42% of r²SCAN+rVV10's value), and agree on the sign."}, "the_guest's_vibrations_per_cm": {"about": "Harmonic, and negative where imaginary. The sheet is held still, so the top's lowest, which is taken as the one along the path, can be real. Those under about 100, or 200 for H, are within the noise.", "at_the_landing_from_above": [23, 28, 45], "at_the_top": [-73, 158, 163]}, "what_zero_point_energy_would_add_to_the_barrier_eV": 0.01, "rates": {"about": "Passages a second of an atom at the upper landing, by harmonic transition-state theory with no tunnelling: the prefactor times exp(−barrier/kT). The prefactor has only the guest's own vibrations and zero-point energy, with the sheet held still and soft or imaginary modes taken as at least 50 cm⁻¹, so it's rough, by a factor of ten or more. It leaves out getting away on the far side, and the atom's leaving, pairing or etching the sheet by easier ways.", "at_25_C": {"log10_of_the_prefactor_per_s": 11.1, "log10_of_the_rate_per_s": {"r²SCAN+rVV10": -11.2, "HSE06+D3(BJ)": -12.7, "rev-vdW-DF2": -10.8, "RPBE+D3(0)": -17.8}, "spread_in_decades": 6.9}, "at_400_C": {"log10_of_the_prefactor_per_s": 11.2, "log10_of_the_rate_per_s": {"r²SCAN+rVV10": 1.3, "HSE06+D3(BJ)": 0.6, "rev-vdW-DF2": 1.4, "RPBE+D3(0)": -1.6}, "spread_in_decades": 3.1}}, "landing_from_above": {"height_A": 2.38, "nearest_neighbours_A": {"O": [3.31, 3.33, 3.47, 3.5], "B": [3.51]}, "moment_in_the_guest's_paw_sphere_muB": 1.12, "guest_bader_charge_e": 0.01, "largest_move_of_a_sheet_atom_A": 0.13, "cell_moment_muB": {"r²SCAN+rVV10": 2.0, "HSE06+D3(BJ)": 2.0, "rev-vdW-DF2": 2.0, "RPBE+D3(0)": 2.0}, "gap_between_the_cells_levels_at_Γ_eV": {"r²SCAN+rVV10": 1.04, "HSE06+D3(BJ)": 1.9}}, "top_of_the_path": {"height_A": -0.04, "nearest_neighbours_A": {"O": [2.64, 2.64, 2.67, 2.67, 2.68, 2.68], "B": [2.98, 3.0, 3.0]}, "moment_in_the_guest's_paw_sphere_muB": 1.14, "guest_bader_charge_e": -0.03, "largest_move_of_a_sheet_atom_A": 0.53, "cell_moment_muB": {"r²SCAN+rVV10": 2.0, "HSE06+D3(BJ)": 2.0, "rev-vdW-DF2": 2.0, "RPBE+D3(0)": 2.0}, "gap_between_the_cells_levels_at_Γ_eV": {"r²SCAN+rVV10": 2.12, "HSE06+D3(BJ)": 2.95}, "energy_of_deforming_the_sheet_alone_eV": 0.35}, "held_in_the_widest_channel": {"about": "In r²SCAN+rVV10 on the quicker settings, with the atom held at the height at which that is narrowest, and all else roughly relaxed on a spring. It needn't be a minimum or a saddle.", "over_the_free_atom_eV": 1.11}, "lower_minimum_away_from_the_opening": {"under_the_deepest_that_counts_on_the_quicker_settings_eV": 0.21, "height_A": 2.12, "from_the_axis_A": 4.24, "nearest_neighbours_A": {"N": [2.05]}}, "structures": {"about": "Cartesian positions in Å, from r²SCAN+rVV10, of the guest and then of 24 of the sheet's atoms about its way.", "cell": [[14.99, 0.0, 0.0], [-7.495, 12.982, 0.0], [0.0, 0.0, 14.0]], "empty": ["B -2.44 2.88 0.00", "O -1.20 2.25 0.00", "B 1.27 -3.55 0.00", "N 2.50 -4.32 0.00", "O 1.35 -2.17 0.00", "O 2.55 -0.08 0.00", "B 0.00 2.92 0.00", "O 1.20 2.25 0.00", "N 0.00 4.36 0.00", "B 2.53 -1.46 0.00", "N 3.77 -2.18 0.00", "B 3.71 0.67 0.00", "N 4.99 -0.01 0.00", "B 2.44 2.88 0.00", "N 3.69 2.13 0.00", "N -2.50 -4.32 0.00", "N -3.77 -2.18 0.00", "B -3.71 0.67 0.00", "O -2.55 -0.08 0.00", "N -3.69 2.13 0.00", "B -1.27 -3.55 0.00", "N 0.00 -4.26 0.00", "B -2.53 -1.46 0.00", "O -1.35 -2.17 0.00"], "landing_from_above": ["Se -0.38 -0.18 2.35", "B -2.44 2.88 0.00", "O -1.20 2.25 0.02", "B 1.27 -3.55 0.02", "N 2.50 -4.32 0.02", "O 1.35 -2.17 0.04", "O 2.55 -0.09 0.02", "B 0.00 2.92 0.02", "O 1.20 2.25 0.00", "N 0.00 4.36 0.03", "B 2.53 -1.46 0.03", "N 3.77 -2.18 0.03", "B 3.71 0.67 0.02", "N 4.99 -0.01 0.02", "B 2.44 2.88 0.01", "N 3.69 2.13 0.01", "N -2.50 -4.32 -0.04", "N -3.77 -2.18 -0.05", "B -3.71 0.67 -0.07", "O -2.55 -0.09 -0.14", "N -3.68 2.13 -0.03", "B -1.28 -3.55 -0.06", "N 0.00 -4.25 -0.02", "B -2.53 -1.46 -0.11", "O -1.35 -2.17 -0.14"], "top_of_the_path": ["Se 0.02 -0.02 -0.10", "B -2.45 2.90 -0.35", "O -1.20 2.33 -0.49", "B 1.28 -3.57 0.24", "N 2.51 -4.33 0.14", "O 1.40 -2.22 0.51", "O 2.62 -0.10 0.52", "B 0.01 2.97 -0.29", "O 1.22 2.32 -0.28", "N 0.00 4.38 -0.09", "B 2.57 -1.48 0.42", "N 3.79 -2.19 0.22", "B 3.73 0.67 0.25", "N 5.01 -0.01 0.15", "B 2.45 2.90 -0.03", "N 3.68 2.13 0.11", "N -2.51 -4.33 0.04", "N -3.80 -2.19 -0.10", "B -3.74 0.67 -0.35", "O -2.62 -0.13 -0.51", "N -3.69 2.13 -0.33", "B -1.28 -3.57 -0.05", "N 0.00 -4.25 0.09", "B -2.57 -1.49 -0.32", "O -1.40 -2.22 -0.32"]}, "run_times": ["r²SCAN+rVV10 relaxations of the perfect sheet's unit in VASP, at eight lattice constants (2 atoms): 412 s on 8 vCPUs (AMD EPYC).", "r²SCAN+rVV10 relaxation in VASP, with any trials of other spin states, 9 runs (68 to 69 atoms): 237 to 7,977 s each on 16 vCPUs (AMD EPYC, Intel Xeon).", "a search for resting places and paths, by the learned potential PET-MAD-S 1.6 (69 atoms): 178 s on 8 vCPUs (Intel Xeon).", "r²SCAN+rVV10 relaxation of one image across its path, in VASP, 17 runs (69 atoms): 355 to 2,776 s each on 16 vCPUs (AMD EPYC, Intel Xeon).", "r²SCAN+rVV10 search for the lowest crossing of two spin states, in VASP, 3 runs (69 atoms): 3,437 to 8,864 s each on 16 vCPUs (Intel Xeon).", "r²SCAN+rVV10 search for a saddle in VASP, with the guest's vibrations and any trials of other spin states there (69 atoms): 4,458 s on 16 vCPUs (Intel Xeon).", "single points in VASP, with any trials of other spin states, by r²SCAN+rVV10, rev-vdW-DF2, RPBE+D3(0), 3 runs (68 to 69 atoms): 576 to 3,781 s each on 16 vCPUs (AMD EPYC, Intel Xeon).", "single points in VASP, with any trials of other spin states, by r²SCAN+rVV10, HSE06+D3(BJ), 3 runs (68 to 69 atoms): 384 to 1,486 s each on 32 vCPUs (AMD EPYC, Intel Xeon).", "single points in VASP, with any trials of other spin states, by r²SCAN+rVV10 (68 atoms): 345 s on 16 vCPUs (AMD EPYC).", "the guest's vibrations by finite differences, in r²SCAN+rVV10, in VASP (69 atoms): 1,020 s on 16 vCPUs (AMD EPYC).", "single points in VASP, with any trials of other spin states, by r²SCAN+rVV10, rev-vdW-DF2, RPBE+D3(0) (1 atoms): 380 s on 8 vCPUs (AMD EPYC).", "single points in VASP, with any trials of other spin states, by r²SCAN+rVV10, HSE06+D3(BJ) (1 atoms): 263 s on 8 vCPUs (AMD EPYC).", "single points in VASP, with any trials of other spin states, by r²SCAN+rVV10 (1 atoms): 141 s on 8 vCPUs (AMD EPYC)."]}